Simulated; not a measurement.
{"formula": "Mo6Ni3IrN2", "space_group": "P2_1", "property": "relaxed structure and formation energy", "method": {"name": "r²SCAN", "program": "dft", "known_error": "On alloys and other crystals with few anions or none in our tests, it missed measured formation enthalpies by 0.05 eV per atom and volumes by 1.5% on average. Its competing phases and elements may have used any of our builds. Put on one zero, their energies agreed within 0.13 meV per atom in nine of ten, but about one magnetic run in fifty ended in another state."}, "notes": ["A learned potential took the relaxation's first steps, and DFT finished it. No distortion of lower symmetry was looked for, except any that an order of spins or orbitals brings, so the crystal may be unstable against one.", "The values with spin–orbit coupling rest on a further run, with no atom moved. All the others leave it out.", "The hull is built from a list of measured and predicted phases of these elements, in the same method. Most of those were relaxed by a learned potential and then loosely by DFT, which in a few left the potential's cell as it was.", "In our tests the cohesive energies of 22 transition metals missed by 0.4 eV per atom on average, and a compound carries its elements' errors in proportion.", "The states at the Fermi level are averaged over about 0.1 eV.", "A label such as Mo1 counts that element's sites, in the structure's order.", "Our list of phases has no other structure of this formula, so none was compared."], "values": {"formation_energy_eV_per_atom": -0.307, "energy_above_hull_meV_per_atom": 1, "cohesive_energy_eV_per_atom": 5.68, "band_gap_eV": 0.0, "states_at_fermi_level_per_eV_per_atom": 0.62, "unenhanced_sommerfeld_coefficient_mJ_per_K2_per_mol_of_atoms": 1.47, "density_g_per_cm3": 10.93, "volume_Å3_per_atom": 12.3, "magnetic_order": "none", "formation_energy_with_spin_orbit_eV_per_atom": -0.308, "band_gap_with_spin_orbit_eV": 0.0, "states_at_fermi_level_with_spin_orbit_per_eV_per_atom": 0.61, "dimensions_of_bonding": 3, "is_polar": true, "nearest_neighbours_Å": {"Mo–N": 2.07, "Ni–Ni": 2.44, "Ni–Ir": 2.52}, "neighbours": {"Mo1, Mo4 and Mo5": "2 N at 2.08 to 2.11 Å (153 to 155° apart), 5 Ni at 2.67 to 2.82 Å, 1 Ir at 2.75 to 2.82 Å and 6 Mo at 2.76 to 2.87 Å", "Mo2, Mo3 and Mo6": "2 N at 2.07 to 2.11 Å (153 to 155° apart), 4 Ni at 2.71 to 2.90 Å, 6 Mo at 2.74 to 2.87 Å and 2 Ir at 2.75 to 2.84 Å", "Ni1": "1 Ni at 2.44 Å, 2 Ir at 2.52 Å and 9 Mo at 2.67 to 2.90 Å", "Ni2": "3 Ni (1 at 2.44, 1 at 2.45 and 1 at 2.46 Å) and 9 Mo at 2.74 to 2.82 Å", "Ni3": "2 Ni at 2.45 and 2.46 Å, 1 Ir at 2.53 Å and 9 Mo at 2.70 to 2.85 Å", "Ir": "3 Ni (2 at 2.52 and 1 at 2.53 Å) and 9 Mo at 2.75 to 2.84 Å", "N1 and N2": "6 Mo at 2.07 to 2.11 Å"}, "lowest_mixture_of_other_formulas": [{"formula": "Mo3Ni2N", "space_group": "P4_132", "share_of_atoms": 0.75, "formation_energy_eV_per_atom": -0.274, "structure_is_from": "the Materials Project"}, {"formula": "MoIr", "space_group": "Pmma", "share_of_atoms": 0.167, "formation_energy_eV_per_atom": -0.34, "structure_is_from": "the Materials Project"}, {"formula": "Mo5N6", "space_group": "P6_3/mcm", "share_of_atoms": 0.076, "formation_energy_eV_per_atom": -0.595, "structure_is_by_analogy": true}, {"formula": "Mo", "share_of_atoms": 0.007}], "energy_above_that_mixture_meV_per_atom": 1}, "structure": {"cell": {"a": 6.658, "b": 6.661, "c": 6.658, "beta": 89.9}, "sites": [["Mo", "2a", 0.0499, 0, 0.453], ["Mo", "2a", 0.1277, 0.6723, 0.2], ["Mo", "2a", 0.2024, 0.4267, 0.8732], ["Mo", "2a", 0.299, 0.3238, 0.376], ["Mo", "2a", 0.3778, 0.0759, 0.6976], ["Mo", "2a", 0.4469, 0.7492, 0.95], ["Ni", "2a", 0.0683, 0.8108, 0.8064], ["Ni", "2a", 0.3169, 0.6906, 0.5649], ["Ni", "2a", 0.44, 0.9374, 0.3204], ["Ir", "2a", 0.1843, 0.0587, 0.0674], ["N", "2a", 0.1255, 0.25, 0.6254], ["N", "2a", 0.375, 0.5, 0.1239]], "relaxed_in": "r²SCAN", "before_relaxation": {"source": "a guess, made by putting other elements into another crystal's structure, and relaxing or resizing it with learned potentials", "space_group": "P2_1", "cell": {"a": 6.663, "b": 6.664, "c": 6.666, "beta": 90.03}, "sites": [["Mo", "2a", 0.049, 0, 0.4531], ["Mo", "2a", 0.125, 0.67, 0.1994], ["Mo", "2a", 0.2045, 0.4262, 0.8732], ["Mo", "2a", 0.297, 0.3234, 0.3743], ["Mo", "2a", 0.3779, 0.0772, 0.6964], ["Mo", "2a", 0.4456, 0.7518, 0.9534], ["Ni", "2a", 0.0703, 0.809, 0.8058], ["Ni", "2a", 0.3174, 0.6905, 0.5645], ["Ni", "2a", 0.439, 0.9391, 0.3223], ["Ir", "2a", 0.184, 0.0585, 0.067], ["N", "2a", 0.1258, 0.2502, 0.6247], ["N", "2a", 0.3754, 0.5009, 0.1246]]}}, "notes_on_the_results": {"notes": ["The formation energy is relative to bcc Mo, ferromagnetic fcc Ni, fcc Ir and N₂ molecules.", "The relaxed crystal is itself among the listed phases, one built by analogy with a form of Mo₆FeNi₃N₂.", "No lower state came from starting with parallel or opposed spins."]}, "run_times": {"relaxation_and_ground_state": ["The learned potential PET-OMat, first guess at the structure, which DFT may not use (24 atoms): 12 s on 4 vCPUs (AMD EPYC).", "r²SCAN single point (24 atoms, 36 k-points, spin-polarised): 2.2 min on 4 vCPUs (Intel Xeon).", "r²SCAN single point, 14 runs: from 13 s (24 atoms, 128 k-points, light settings) to 4.0 min (48 atoms, 64 k-points, spin-polarised, light settings) on 16 vCPUs, summing to 15 min.", "r²SCAN relaxation (24 atoms, 128 k-points, 5 steps): 94 s on 16 vCPUs (Intel Xeon).", "r²SCAN single point with band energies (24 atoms, 150 k-points, bands at 236 k-points): 2.3 min on 16 vCPUs (Intel Xeon).", "r²SCAN single point with density of states (24 atoms, 54 k-points, 432-point k-mesh for the density of states): 48 s on 16 vCPUs (Intel Xeon).", "r²SCAN+SOC single point with density of states (24 atoms, 54 k-points, 432-point k-mesh for the density of states): 2.5 min on 16 vCPUs (Intel Xeon).", "Together these used 6.1 vCPU-hours."]}}